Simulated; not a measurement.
{"formula": "Ba2CoO4", "space_group": "Pnma", "property": "infrared spectrum", "method": {"name": "r²SCAN+U (U = 2.3 eV on Co), from the harmonic vibrations at Γ and the Born charges, with those charges from Berry phases, and with the electronic permittivity in PBEsol+U (U = 3.32 eV on Co)", "program": "dft", "known_error": "In our tests of r²SCAN on 200 measured infrared and Raman lines of 41 crystals, half of the frequencies were within 1.6% and nine in ten within 7%, soft ones worst, but no intensity was compared with a measurement; none of those tests was on a magnet."}, "notes": ["By symmetry, the optical modes are 13Ag + 8B1g + 13B2g + 8B3g, seen in Raman spectra alone; 12B1u + 7B2u + 12B3u, seen in infrared spectra alone; and 8Au, seen in neither.", "Only a few kinds of bond are examined in naming a mode's motion, so it may also stretch others.", "The magnetic order has less symmetry than the atoms, and the modes are averaged over its domains, so any splitting that it causes is left out.", "The lines are at their harmonic, transverse frequencies. Stability away from Γ wasn't calculated. Intensities are areas, averaged over directions and for a mole of the formula as it's written. A relative one has the largest as 100, and is null where symmetry forbids the line. Brackets give the direction of the field that is absorbed. Only the main shares of the kinetic energy are given.", "The remaining notes are on the crystal's structure and ground state.", "In our tests on oxides, the gap in r²SCAN with a U missed measured ones by 0.5 eV on average, and was about as often too wide as too narrow.", "r²SCAN+U can choose the wrong magnetic order, or give one to a crystal that really has none."], "caution": "Some of these results are doubtful; see the notes after them.", "values": {"infrared_active_lines": 31, "strongest_line_cm-1": 649, "its_intensity_km_per_mol": 783, "total_intensity_km_per_mol": 3920, "highest_polar_longitudinal_frequency_cm-1": 726, "lines": [{"frequency_cm-1": 30, "symmetry": "Au", "relative_intensity": null, "raman_active": false, "kinetic_energy": "Ba 61%, O 31%"}, {"frequency_cm-1": 45, "symmetry": "B3g", "relative_intensity": null, "raman_active": true, "kinetic_energy": "O 88%", "motion": "turns CoO₄ groups"}, {"frequency_cm-1": 50, "symmetry": "B1u (∥ c)", "relative_intensity": 1, "raman_active": false, "kinetic_energy": "Ba 72%"}, {"frequency_cm-1": 53, "symmetry": "Ag", "relative_intensity": null, "raman_active": true, "kinetic_energy": "Ba 72%, O 23%"}, {"frequency_cm-1": 58, "symmetry": "B1g", "relative_intensity": null, "raman_active": true, "kinetic_energy": "Ba 89%"}, {"frequency_cm-1": 60, "symmetry": "B2g", "relative_intensity": null, "raman_active": true, "kinetic_energy": "Ba 91%"}, {"frequency_cm-1": 61, "symmetry": "B3u (∥ a)", "relative_intensity": 1, "raman_active": false, "kinetic_energy": "Ba 95%"}, {"frequency_cm-1": 63, "symmetry": "B3g", "relative_intensity": null, "raman_active": true, "kinetic_energy": "Ba 75%, O 25%"}, {"frequency_cm-1": 65, "symmetry": "Au", "relative_intensity": null, "raman_active": false, "kinetic_energy": "Ba 77%, O 22%"}, {"frequency_cm-1": 70, "symmetry": "B2u (∥ b)", "relative_intensity": 1, "raman_active": false, "kinetic_energy": "O 56%, Ba 44%"}, {"frequency_cm-1": 74, "symmetry": "B1g", "relative_intensity": null, "raman_active": true, "kinetic_energy": "Ba 60%, O 28%"}, {"frequency_cm-1": 85, "symmetry": "Ag", "relative_intensity": null, "raman_active": true, "kinetic_energy": "Ba 88%"}, {"frequency_cm-1": 87, "symmetry": "B3g", "relative_intensity": null, "raman_active": true, "kinetic_energy": "Ba 95%"}, {"frequency_cm-1": 88, "symmetry": "Ag", "relative_intensity": null, "raman_active": true, "kinetic_energy": "Ba 97%"}, {"frequency_cm-1": 89, "symmetry": "B2u (∥ b)", "relative_intensity": 31, "raman_active": false, "kinetic_energy": "Ba 47%, O 40%"}, {"frequency_cm-1": 91, "symmetry": "B2g", "relative_intensity": null, "raman_active": true, "kinetic_energy": "Ba 91%"}, {"frequency_cm-1": 92, "symmetry": "B1u (∥ c)", "relative_intensity": 8, "raman_active": false, "kinetic_energy": "Ba 76%"}, {"frequency_cm-1": 98, "symmetry": "Au", "relative_intensity": null, "raman_active": false, "kinetic_energy": "O 46%, Ba 38%, Co 17%"}, {"frequency_cm-1": 101, "symmetry": "Ag", "relative_intensity": null, "raman_active": true, "kinetic_energy": "Ba 78%"}, {"frequency_cm-1": 108, "symmetry": "B3u (∥ a)", "relative_intensity": 2, "raman_active": false, "kinetic_energy": "Ba 93%"}, {"frequency_cm-1": 110, "symmetry": "B2u (∥ b)", "relative_intensity": 8, "raman_active": false, "kinetic_energy": "O 78%, Ba 20%", "motion": "turns CoO₄ groups"}, {"frequency_cm-1": 111, "symmetry": "B3u (∥ a)", "relative_intensity": 0, "raman_active": false, "kinetic_energy": "Ba 97%"}, {"frequency_cm-1": 117, "symmetry": "B1g", "relative_intensity": null, "raman_active": true, "kinetic_energy": "O 80%, Ba 19%", "motion": "turns CoO₄ groups"}, {"frequency_cm-1": 119, "symmetry": "B2g", "relative_intensity": null, "raman_active": true, "kinetic_energy": "Ba 83%"}, {"frequency_cm-1": 128, "symmetry": "B3g", "relative_intensity": null, "raman_active": true, "kinetic_energy": "O 58%, Co 36%", "motion": "shifts CoO₄ groups"}, {"frequency_cm-1": 130, "symmetry": "B1g", "relative_intensity": null, "raman_active": true, "kinetic_energy": "O 48%, Co 29%, Ba 22%", "motion": "shifts CoO₄ groups"}, {"frequency_cm-1": 131, "symmetry": "Au", "relative_intensity": null, "raman_active": false, "kinetic_energy": "O 70%, Ba 20%", "motion": "turns CoO₄ groups"}, {"frequency_cm-1": 135, "symmetry": "B2g", "relative_intensity": null, "raman_active": true, "kinetic_energy": "Ba 70%, O 19%"}, {"frequency_cm-1": 136, "symmetry": "Ag", "relative_intensity": null, "raman_active": true, "kinetic_energy": "O 46%, Ba 37%, Co 17%"}, {"frequency_cm-1": 139, "symmetry": "B1u (∥ c)", "relative_intensity": 14, "raman_active": false, "kinetic_energy": "Ba 47%, O 38%"}, {"frequency_cm-1": 147, "symmetry": "B1u (∥ c)", "relative_intensity": 19, "raman_active": false, "kinetic_energy": "O 53%, Ba 38%"}, {"frequency_cm-1": 148, "symmetry": "B1u (∥ c)", "relative_intensity": 0, "raman_active": false, "kinetic_energy": "Ba 79%, O 18%"}, {"frequency_cm-1": 151, "symmetry": "B2u (∥ b)", "relative_intensity": 16, "raman_active": false, "kinetic_energy": "O 74%, Ba 18%", "motion": "turns CoO₄ groups"}, {"frequency_cm-1": 154, "symmetry": "B2g", "relative_intensity": null, "raman_active": true, "kinetic_energy": "O 72%, Ba 18%", "motion": "turns CoO₄ groups"}, {"frequency_cm-1": 155, "symmetry": "B3g", "relative_intensity": null, "raman_active": true, "kinetic_energy": "O 80%", "motion": "turns CoO₄ groups"}, {"frequency_cm-1": 156, "symmetry": "Ag", "relative_intensity": null, "raman_active": true, "kinetic_energy": "O 56%, Co 34%", "motion": "shifts CoO₄ groups"}, {"frequency_cm-1": 157, "symmetry": "B3u (∥ a)", "relative_intensity": 39, "raman_active": false, "kinetic_energy": "O 62%, Ba 21%, Co 17%"}, {"frequency_cm-1": 162, "symmetry": "Au", "relative_intensity": null, "raman_active": false, "kinetic_energy": "O 91%", "motion": "turns CoO₄ groups"}, {"frequency_cm-1": 163, "symmetry": "B2g", "relative_intensity": null, "raman_active": true, "kinetic_energy": "Ba 34%, Co 33%, O 32%", "motion": "shifts CoO₄ groups"}, {"frequency_cm-1": 172, "symmetry": "B3u (∥ a)", "relative_intensity": 9, "raman_active": false, "kinetic_energy": "O 52%, Co 35%", "motion": "shifts CoO₄ groups"}, {"frequency_cm-1": 172, "symmetry": "B1g", "relative_intensity": null, "raman_active": true, "kinetic_energy": "O 91%", "motion": "turns CoO₄ groups"}, {"frequency_cm-1": 184, "symmetry": "Ag", "relative_intensity": null, "raman_active": true, "kinetic_energy": "O 52%, Co 33%, Ba 15%", "motion": "shifts CoO₄ groups"}, {"frequency_cm-1": 188, "symmetry": "B1u (∥ c)", "relative_intensity": 7, "raman_active": false, "kinetic_energy": "O 56%, Co 26%, Ba 18%"}, {"frequency_cm-1": 190, "symmetry": "B3u (∥ a)", "relative_intensity": 9, "raman_active": false, "kinetic_energy": "O 49%, Co 43%"}, {"frequency_cm-1": 201, "symmetry": "B2g", "relative_intensity": null, "raman_active": true, "kinetic_energy": "O 49%, Co 44%", "motion": "shifts CoO₄ groups"}, {"frequency_cm-1": 250, "symmetry": "Au", "relative_intensity": null, "raman_active": false, "kinetic_energy": "O 99%", "motion": "bends CoO₄ groups"}, {"frequency_cm-1": 254, "symmetry": "B2u (∥ b)", "relative_intensity": 0, "raman_active": false, "kinetic_energy": "O 94%", "motion": "bends CoO₄ groups"}, {"frequency_cm-1": 261, "symmetry": "Ag", "relative_intensity": null, "raman_active": true, "kinetic_energy": "O 89%", "motion": "bends CoO₄ groups"}, {"frequency_cm-1": 271, "symmetry": "B1g", "relative_intensity": null, "raman_active": true, "kinetic_energy": "O 100%", "motion": "bends CoO₄ groups"}, {"frequency_cm-1": 278, "symmetry": "B3g", "relative_intensity": null, "raman_active": true, "kinetic_energy": "O 98%", "motion": "bends CoO₄ groups"}, {"frequency_cm-1": 279, "symmetry": "B2g", "relative_intensity": null, "raman_active": true, "kinetic_energy": "O 90%", "motion": "bends CoO₄ groups"}, {"frequency_cm-1": 289, "symmetry": "Au", "relative_intensity": null, "raman_active": false, "kinetic_energy": "O 64%, Co 36%", "motion": "bends CoO₄ groups"}, {"frequency_cm-1": 291, "symmetry": "B1u (∥ c)", "relative_intensity": 16, "raman_active": false, "kinetic_energy": "O 65%, Co 35%", "motion": "bends CoO₄ groups"}, {"frequency_cm-1": 292, "symmetry": "B3u (∥ a)", "relative_intensity": 0, "raman_active": false, "kinetic_energy": "O 99%", "motion": "bends CoO₄ groups"}, {"frequency_cm-1": 296, "symmetry": "B2u (∥ b)", "relative_intensity": 11, "raman_active": false, "kinetic_energy": "O 67%, Co 33%", "motion": "bends CoO₄ groups"}, {"frequency_cm-1": 304, "symmetry": "B3u (∥ a)", "relative_intensity": 5, "raman_active": false, "kinetic_energy": "O 76%, Co 23%", "motion": "bends CoO₄ groups"}, {"frequency_cm-1": 306, "symmetry": "B1g", "relative_intensity": null, "raman_active": true, "kinetic_energy": "O 69%, Co 28%", "motion": "bends CoO₄ groups"}, {"frequency_cm-1": 309, "symmetry": "Ag", "relative_intensity": null, "raman_active": true, "kinetic_energy": "O 79%, Co 20%", "motion": "bends CoO₄ groups"}, {"frequency_cm-1": 313, "symmetry": "B3g", "relative_intensity": null, "raman_active": true, "kinetic_energy": "O 74%, Co 25%", "motion": "bends CoO₄ groups"}, {"frequency_cm-1": 316, "symmetry": "B1u (∥ c)", "relative_intensity": 1, "raman_active": false, "kinetic_energy": "O 81%, Co 19%", "motion": "bends CoO₄ groups"}, {"frequency_cm-1": 318, "symmetry": "B2g", "relative_intensity": null, "raman_active": true, "kinetic_energy": "O 85%", "motion": "bends CoO₄ groups"}, {"frequency_cm-1": 334, "symmetry": "B3u (∥ a)", "relative_intensity": 20, "raman_active": false, "kinetic_energy": "O 79%, Co 20%", "motion": "bends CoO₄ groups"}, {"frequency_cm-1": 340, "symmetry": "B1u (∥ c)", "relative_intensity": 0, "raman_active": false, "kinetic_energy": "O 89%", "motion": "bends CoO₄ groups"}, {"frequency_cm-1": 357, "symmetry": "Ag", "relative_intensity": null, "raman_active": true, "kinetic_energy": "O 82%, Co 16%", "motion": "bends CoO₄ groups"}, {"frequency_cm-1": 365, "symmetry": "B2g", "relative_intensity": null, "raman_active": true, "kinetic_energy": "O 86%", "motion": "bends CoO₄ groups"}, {"frequency_cm-1": 605, "symmetry": "Ag", "relative_intensity": null, "raman_active": true, "kinetic_energy": "O 78%, Co 22%", "motion": "stretches Co–O antisymmetrically"}, {"frequency_cm-1": 618, "symmetry": "B2g", "relative_intensity": null, "raman_active": true, "kinetic_energy": "O 79%, Co 21%", "motion": "stretches Co–O antisymmetrically"}, {"frequency_cm-1": 622, "symmetry": "B1u (∥ c)", "relative_intensity": 68, "raman_active": false, "kinetic_energy": "O 80%, Co 20%", "motion": "stretches Co–O antisymmetrically"}, {"frequency_cm-1": 647, "symmetry": "B1g", "relative_intensity": null, "raman_active": true, "kinetic_energy": "O 75%, Co 25%", "motion": "stretches Co–O antisymmetrically"}, {"frequency_cm-1": 649, "symmetry": "B2u (∥ b)", "relative_intensity": 100, "raman_active": false, "kinetic_energy": "O 76%, Co 24%", "motion": "stretches Co–O antisymmetrically"}, {"frequency_cm-1": 650, "symmetry": "B3g", "relative_intensity": null, "raman_active": true, "kinetic_energy": "O 76%, Co 24%", "motion": "stretches Co–O antisymmetrically"}, {"frequency_cm-1": 652, "symmetry": "Au", "relative_intensity": null, "raman_active": false, "kinetic_energy": "O 76%, Co 24%", "motion": "stretches Co–O antisymmetrically"}, {"frequency_cm-1": 659, "symmetry": "B3u (∥ a)", "relative_intensity": 53, "raman_active": false, "kinetic_energy": "O 78%, Co 21%", "motion": "stretches Co–O antisymmetrically"}, {"frequency_cm-1": 671, "symmetry": "Ag", "relative_intensity": null, "raman_active": true, "kinetic_energy": "O 76%, Co 24%", "motion": "stretches Co–O antisymmetrically"}, {"frequency_cm-1": 679, "symmetry": "B3u (∥ a)", "relative_intensity": 55, "raman_active": false, "kinetic_energy": "O 82%, Co 18%", "motion": "stretches Co–O antisymmetrically"}, {"frequency_cm-1": 681, "symmetry": "B2g", "relative_intensity": null, "raman_active": true, "kinetic_energy": "O 79%, Co 21%", "motion": "stretches Co–O antisymmetrically"}, {"frequency_cm-1": 682, "symmetry": "B1u (∥ c)", "relative_intensity": 3, "raman_active": false, "kinetic_energy": "O 76%, Co 23%", "motion": "stretches Co–O antisymmetrically"}, {"frequency_cm-1": 717, "symmetry": "B1u (∥ c)", "relative_intensity": 3, "raman_active": false, "kinetic_energy": "O 99%", "motion": "stretches Co–O symmetrically"}, {"frequency_cm-1": 718, "symmetry": "Ag", "relative_intensity": null, "raman_active": true, "kinetic_energy": "O 98%", "motion": "stretches Co–O symmetrically"}, {"frequency_cm-1": 719, "symmetry": "B3u (∥ a)", "relative_intensity": 0, "raman_active": false, "kinetic_energy": "O 97%", "motion": "stretches Co–O"}, {"frequency_cm-1": 723, "symmetry": "B2g", "relative_intensity": null, "raman_active": true, "kinetic_energy": "O 96%", "motion": "stretches Co–O"}]}, "structure": {"cell": {"a": 7.633, "b": 5.878, "c": 10.494}, "sites": [["Ba", "4c", 0.0111, 0.25, 0.1905], ["Ba", "4c", 0.3514, 0.25, 0.9223], ["Co", "4c", 0.2761, 0.25, 0.5775], ["O", "4c", 0.0089, 0.25, 0.9162], ["O", "4c", 0.1912, 0.25, 0.4166], ["O", "8d", 0.1838, 0.0015, 0.6483]], "relaxed_in": "r²SCAN+U (U = 2.3 eV on Co)", "starting_structure": "a calculated one from the Materials Project"}, "ground_state": {"method": "r²SCAN+U", "program": "dft", "energy_above_hull_meV_per_atom": 0, "magnetic_order": "antiferromagnetic"}, "notes_on_the_results": {"notes": ["HSE06 gave no electronic permittivity. One of its runs stopped before its end. So PBEsol stood in for HSE06, with a U of 3.32 eV on Co. In our tests PBEsol+U's value was 8 to 34% above HSE06's in seven magnets, and 81% in one with a narrow gap, so it doesn't compare well with another crystal's in HSE06.", "The Born charges, as means over directions and each element's atoms, are 2.88 for Ba, 2.20 for Co and −1.99 for O. A line's dipole needn't follow from the mean Born charges, since their principal values run from 2.23 to 3.50 for Ba and from −3.30 to −1.16 for O."]}, "run_times": {"this_property": ["r²SCAN+U finite-difference Γ-point phonons with their ground state (56 atoms, 24 k-points, spin-polarised): 5.9 h on 16 vCPUs (AMD EPYC).", "r²SCAN+U single point with Berry-phase polarisation, 43 runs (56 atoms, 36 k-points, spin-polarised): 6.2 to 31 min each on 16 vCPUs (AMD EPYC), summing to 11 h.", "HSE06 single point (56 atoms, 8 k-points, spin-polarised): 1.8 min on 16 vCPUs (AMD EPYC).", "HSE06 DFPT permittivity and Born charges with their ground state, unfinished (56 atoms, 8 k-points, spin-polarised): 10 h on 32 vCPUs (AMD EPYC).", "PBEsol+U single point, 2 runs (56 atoms, spin-polarised): 12 s (12 k-points) and 53 s (54 k-points) on 16 vCPUs (AMD EPYC).", "PBEsol+U single point with band energies, 3 runs (56 atoms, 54 k-points, spin-polarised): from 56 s (bands at 13 k-points) to 2.0 min (bands at 61 k-points) on 16 vCPUs (AMD EPYC), summing to 5.0 min.", "PBEsol+U DFPT permittivity and Born charges with their ground state (56 atoms, 24 k-points, 96-point k-mesh for the field's response in a reduced basis, spin-polarised): 26 min on 32 vCPUs (AMD EPYC).", "Together these used 611 vCPU-hours."]}}